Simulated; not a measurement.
{"formula": "Ba5In4Sb6", "space_group": "Pmmn", "property": "effective masses", "method": {"name": "r²SCAN+rVV10 without spin–orbit coupling or phonons, as the bare bands' conductivity masses, averaged over each edge's carriers at 300 K", "program": "The DFT code and BoltzTraP2 26.3.1", "known_error": "In our tests against HSE06 with spin–orbit coupling, r²SCAN's mean masses were 8% off for the electrons of 12 semiconductors and 13% off for the holes of nine, which were mostly too light."}, "notes": ["A carrier's mass is the harmonic mean over directions.", "The distance to the next band is the least at one k-point, among the states within 0.1 eV of the edge.", "Spin–orbit coupling on its heavy atoms can change the masses markedly.", "Coordinates of k are in the reciprocal axes of the conventional cell.", "The remaining notes are on the crystal's structure and ground state.", "Without spin–orbit coupling, a narrow gap in r²SCAN+rVV10 of a compound of Sb, Te, Hg or Tl can be too wide as well as too narrow."], "structure": {"origin_choice": 2, "cell": {"a": 14.35, "b": 18.44, "c": 8.311}, "sites": [["Ba", "2a", 0.25, 0.25, 0.0721], ["Ba", "2b", 0.25, 0.75, 0.7067], ["Ba", "4e", 0.25, 0.0022, 0.7392], ["Ba", "4f", 0.6004, 0.25, 0.736], ["Ba", "8g", 0.0867, 0.5007, 0.2401], ["In", "8g", 0.0654, 0.6691, 0.8982], ["In", "8g", 0.0954, 0.1722, 0.5667], ["Sb", "4e", 0.25, 0.1167, 0.398], ["Sb", "4e", 0.25, 0.6256, 0.0561], ["Sb", "8g", 0.0782, 0.6172, 0.5766], ["Sb", "8g", 0.0855, 0.1206, 0.9057]], "relaxed_in": "r²SCAN+rVV10", "starting_structure": "a measured one from the Crystallography Open Database"}, "values": {"electron_mass_mₑ": 0.44, "electron_masses_by_direction_mₑ": {"along c": 0.33, "along a": 0.35, "along b": 1.0}, "electron_density_of_states_mass_mₑ": 0.91, "effective_density_of_conduction_states_at_300_K_per_cm3": 2.2e+19, "conduction_bottom_at": "near k = (0.48, 0, 0.5)", "distance_to_the_next_conduction_band_eV": 0.0, "hole_mass_mₑ": 0.51, "hole_masses_by_direction_mₑ": {"along c": 0.41, "along b": 0.52, "along a": 0.63}, "hole_density_of_states_mass_mₑ": 0.49, "effective_density_of_valence_states_at_300_K_per_cm3": 8.5e+18, "valence_top_at": "Γ", "distance_to_the_next_valence_band_eV": 0.34}, "ground_state": {"method": "r²SCAN+rVV10", "program": "dft", "energy_above_hull_meV_per_atom": 0, "magnetic_order": "none"}, "run_times": {"this_property": ["r²SCAN+rVV10 single point with band energies, 2 runs (60 atoms, 12 k-points): 4 s (bands at 12 k-points) and 30 s (bands at 320 k-points) on one H100 GPU.", "r²SCAN+rVV10 single point with band energies, 5 runs (60 atoms, 12 k-points): from 32 s (bands at 1 k-point) to 17 min (bands at 238 k-points) on 16 vCPUs, summing to 45 min.", "BoltzTraP2, band interpolation and Boltzmann transport (60 atoms, 11 bands, 499 irreducible k-points): 12 s on 4 vCPUs (AMD EPYC).", "Together these used 12 vCPU-hours and 34 s of an H100."]}}